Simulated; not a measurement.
{"formula": "Ni2Pd2Pt5", "space_group": "C2/m", "property": "orbital make-up of the electronic states", "method": {"name": "r²SCAN, with Löwdin's projections of the states", "program": "our DFT code", "known_error": "In our tests on 61 crystals, our DFT code and VASP agreed within 0.05 eV on a centre and 1 point on a share nine times in ten, but another choice of orbitals often changes a share by 10 to 60% of itself, and typically moves a centre by 0.1 eV, or by 0.3 for an early metal's d and 0.7 for a metal's p."}, "notes": ["Our DFT code projects the states on free atoms' orbitals, made orthogonal by Löwdin's method, and our own script averages over energy, so counts and shares are approximate.", "A shell's centre is the mean energy of the middle 80% of its filled states, over all its element's atoms, and its marks are the means around their 10% and 90% points. Its count includes its share of the bonds, so a formally empty shell has one too.", "Energies are from the Fermi level, and states are counted down to −12 eV. A shell may have gaps between its marks, so its centre is a mean and needn't be a level. Weight in a distant band can pull a mark far out, and the centre too.", "Densities of states are of both spins, and are converged to about 5%, except beside narrow peaks and in dips. Those at the Fermi level are averaged over about 0.1 eV, so beside a steep edge they take in its tail.", "The rest of the states lies in shells that aren't named, such as most elements' outer s, or in no orbital, as between the atoms. Most metals' empty p shells aren't projected on, so their neighbours' counts and shares take in part of that weight.", "These states are calculated without spin–orbit coupling, which would split Pt 5d.", "The remaining notes are on the crystal's structure and ground state.", "r²SCAN can give a metal moments that are too large, or that the real one lacks, and can choose the wrong order."], "structure": {"cell": {"a": 11.694, "b": 3.863, "c": 6.065, "beta": 109.13}, "sites": [["Ni", "4i", 0.3334, 0, 1.0017], ["Pd", "4i", 0.2218, 0, 0.3231], ["Pt", "2a", 0, 0, 0], ["Pt", "4i", 0.1172, 0, 0.6846], ["Pt", "4i", 0.4467, 0, 0.6733]], "relaxed_in": "r²SCAN", "starting_structure": "a calculated one from the Alexandria database"}, "values": {"filled_shells": {"Ni 3d": {"electrons_per_atom": 8.6, "centre_eV": -2.31, "lower_mark_eV": -4.4, "upper_mark_eV": -0.7}, "Pd 4d": {"electrons_per_atom": 9.3, "centre_eV": -2.96, "lower_mark_eV": -5.4, "upper_mark_eV": -0.8}, "Pt 5d": {"electrons_per_atom": 9.0, "centre_eV": -3.38, "lower_mark_eV": -5.9, "upper_mark_eV": -0.8}}, "states_at_the_fermi_level_per_eV_per_atom": 0.89, "mean_states_per_eV_per_atom_in_ranges_from_the_fermi_level": {"−1.5 to 0 eV": 1.46, "−0.3 to 0 eV": 1.12, "0 to 0.3 eV": 0.84, "0 to 1.5 eV": 0.58}, "shares_at_the_fermi_level_percent": {"Pt 5d": 52, "Ni 3d": 20, "Pd 4d": 18, "the rest": 10}, "states_at_the_fermi_level_per_eV_per_atom_of_its_element": {"Ni 3d": 0.81, "Pd 4d": 0.73, "Pt 5d": 0.83}}, "ground_state": {"method": "r²SCAN", "program": "our DFT code", "energy_above_hull_meV_per_atom": 40, "magnetic_order": "ferromagnetic"}, "notes_on_the_results": {"notes": ["Within 1.5 eV of the Fermi level the density of states, per eV and atom and averaged over about 0.1 eV, is highest (1.74) at −1.15 eV. Within 1.5 eV of the Fermi level it is lowest (0.26) at +1.30 eV."]}, "run_times": {"this_property": ["Our DFT code, r²SCAN single point with density of states (9 atoms, 600 k-points, 3,888-point k-mesh for the density of states, spin-polarised): 4.9 min on 16 vCPUs (Intel Xeon)."]}}